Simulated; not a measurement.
{"formula": "CuZnTi(PO4)3", "space_group": "R3c", "property": "electric field gradients and quadrupole couplings", "method": {"name": "r²SCAN", "program": "dft", "known_error": "In our tests on 74 crystals, none a known magnet or with a U, 83 quadrupole couplings lay typically 10% from the measured ones, but small ones can be far off, and in four salts with nearly degenerate d orbitals Fe's Mössbauer splittings were mostly 1.6 to 3 times too large."}, "notes": ["The gradients are for atoms at rest. Vzz is the tensor's principal value of largest size. A coupling is the size of eQVzz/h, for the isotope's tabulated quadrupole moment Q (Stone, IAEA, INDC(NDS)-0833, 2021). A site's number counts its element's sites in the structure's order.", "The gradients are those of the magnetic state, whose order, uneven filling of the orbitals or slight distortion can give a site a gradient or an asymmetry that the structure's symmetry forbids. Where it makes a site's atoms differ, the largest is given. An NQR line leaves out the hyperfine field of that order, which would split it.", "The remaining notes are on the crystal's structure and ground state.", "r²SCAN can choose the wrong magnetic order, or give one to a crystal that really has none."], "caution": "Some of these results are doubtful; see the notes after them.", "values": {"sites": {"Cu": {"Vzz_1e21_V_per_m2": 1.53, "asymmetry": 0.0, "Vzz_axis": "along c", "isotope": "63Cu", "quadrupole_coupling_size_MHz": 8.16, "highest_NQR_line_MHz": 4.08}, "Zn": {"Vzz_1e21_V_per_m2": -2.54, "asymmetry": 0.0, "isotope": "67Zn", "quadrupole_coupling_size_MHz": 7.49, "highest_NQR_line_MHz": 2.25}, "Ti": {"Vzz_1e21_V_per_m2": 0.24, "asymmetry": 0.0, "isotope": "49Ti", "quadrupole_coupling_size_MHz": 1.42, "highest_NQR_line_MHz": 0.305}, "P": {"Vzz_1e21_V_per_m2": 1.7, "asymmetry": 0.84}, "O1": {"Vzz_1e21_V_per_m2": -10.6, "asymmetry": 0.77, "isotope": "17O", "quadrupole_coupling_size_MHz": 6.59, "highest_NQR_line_MHz": 1.81}, "O2": {"Vzz_1e21_V_per_m2": 11.4, "asymmetry": 0.36, "isotope": "17O", "quadrupole_coupling_size_MHz": 7.06, "highest_NQR_line_MHz": 2.07}, "O3": {"Vzz_1e21_V_per_m2": 9.51, "asymmetry": 0.07, "isotope": "17O", "quadrupole_coupling_size_MHz": 5.89, "highest_NQR_line_MHz": 1.76}, "O4": {"Vzz_1e21_V_per_m2": 9.65, "asymmetry": 0.68, "isotope": "17O", "quadrupole_coupling_size_MHz": 5.97, "highest_NQR_line_MHz": 1.67}}}, "structure": {"cell": {"a": 8.504, "c": 20.391}, "sites": [["Cu", "6a", 0, 0, 0.0017], ["Zn", "6a", 0, 0, 0.142], ["Ti", "6a", 0, 0, 0.2876], ["P", "18b", 0.0408, 0.3722, 0.0624], ["O", "18b", 0.0179, 0.1811, 0.0683], ["O", "18b", 0.1336, 0.4684, 0.1248], ["O", "18b", 0.1477, 0.4754, 0.001], ["O", "18b", 0.1692, 0.4827, 0.3866]], "relaxed_in": "r²SCAN", "starting_structure": "a calculated one from the Materials Project"}, "ground_state": {"method": "r²SCAN", "program": "dft", "energy_above_hull_meV_per_atom": 62, "magnetic_order": "antiferromagnetic"}, "notes_on_the_results": {"notes": ["By Löwdin's projections, Cu's d orbitals hold 8.91 electrons, and dxy + dx²−y² − (dxz + dyz)/2 − dz² is −0.01, with z along the axis of Vzz. These counts move charge from anions to cations, so they compare only between sites with like neighbours, and to about 0.03 electron. A positive imbalance makes Vzz more positive, but uneven p orbitals, which aren't counted, often outweigh it.", "Where the asymmetry is near 1, Vzz's sign and axis say little.", "The remaining notes are on the crystal's structure and ground state.", "Without a U, the gap in r²SCAN of a compound with moments on an open d shell can be several times too narrow."]}, "run_times": {"this_property": ["r²SCAN single point with electric field gradients (36 atoms, 98 k-points, spin-polarised): 69 s on 16 vCPUs (AMD EPYC).", "r²SCAN single point (36 atoms, 98 k-points, spin-polarised): 83 s on 16 vCPUs (AMD EPYC).", "Together these used 41 vCPU-minutes."]}}